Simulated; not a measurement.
{"series": "A free film of non-polar orthorhombic (Pbcn) ZrO2 with (111) faces, 5 layers of cations thick, at its crystal's own lattice, with n × (H2O taken up) on each face of the cell", "what_changes": "the number n", "about": "These values are gathered from the members' own records, and the series may have further members that aren't given here. A pair of members is compared in the methods that have both. The methods disagree on it if two put it in opposite orders, each by more than any stated margin, and it's otherwise too close to tell if one is within that margin. Signs are counted likewise. A percentage is null where the mean size is within the margin. Agreement between methods doesn't show that they're right.", "quantities": [{"quantity": "the mean surface energy of its two faces, against free H2O at 0 K, in J/m²", "methods_and_checks": ["Single points, in VASP unless another code is named, on r²SCAN+rVV10 structures that the learned potential PET-MAD searched, at 0 K with static nuclei. One-shot HSE06 is HSE06's energy and levels on r²SCAN+rVV10's orbitals, without self-consistency. r²SCAN+rVV10's adsorption energies of water, with no vibrations, against 10 heats measured on oxides' powders: 39% off on average (our mark is 25%), and 10 are too large in size; the changes between them are 59% off (mark 50%), and 26 of 33 go the right way. This missed our marks. r²SCAN+rVV10's adsorption energies of water and ammonia, with no vibrations, against 6 from thermal desorption off single faces of TiO2 and MgO: 24% off on average (our mark is 25%), and 5 are too large in size; the changes between them are 40% off (mark 50%), and 6 of 6 go the right way. This met our marks. r²SCAN+rVV10's surface energies with water, against 7 measured on powders: 62% off on average (our mark is 25%), and 0 are too large in size; the changes between them are 92% off (mark 50%), and 13 of 17 go the right way. This missed our marks. A search with twice the effort, from another seed, found a lower form, by over 0.02 J/m², in 3 of 34 films with an ending or moved ions that keep their phase. The largest gain was 0.09 J/m², or 8% of their mean surface energy. The records give the forms so found, but a film with no such start may have missed as much."], "members": [{"member": "n = 2", "note": "A film that we count as having left this phase is 0.24 J/m² lower in r²SCAN+rVV10. ZrO2's free Pbcn crystal isn't quite a minimum in r²SCAN+rVV10. Any faces with which it leaves its phase are passed over, so its faces needn't be those that it has at other thicknesses. The bare film that its change counts from is only metastable, 0.29 J/m² over one that has left the phase, in r²SCAN+rVV10.", "r²SCAN+rVV10": 0.352, "r²SCAN": 0.229, "PBEsol": 0.157, "LDA": 0.103, "one-shot HSE06": 0.22}, {"member": "n = 4", "note": "A film that we count as having left this phase is 0.17 J/m² lower in r²SCAN+rVV10. ZrO2's free Pbcn crystal isn't quite a minimum in r²SCAN+rVV10. Any faces with which it leaves its phase are passed over, so its faces needn't be those that it has at other thicknesses. The bare film that its change counts from is only metastable, 0.29 J/m² over one that has left the phase, in r²SCAN+rVV10. Some of its molecules are on no cation, and its levels depend on how those are turned, so they aren't compared.", "r²SCAN+rVV10": -0.301, "r²SCAN": -0.334, "PBEsol": -0.38, "LDA": -0.645, "one-shot HSE06": -0.241}], "agreement": {"margin": 0.02, "all methods": {"on_each_member's_sign": {"agree": 2, "disagree": 0}, "on_each_pair's_order": {"agree": 1, "disagree": 0}}, "r²SCAN against r²SCAN+rVV10": {"on_each_member's_sign": {"agree": 2, "disagree": 0}, "on_each_pair's_order": {"agree": 1, "disagree": 0}, "mean_difference": -0.078, "mean_absolute_difference_as_percent_of_the_mean_size": 23.9, "mean_absolute_difference_in_changes_between_members_as_percent_of_their_mean_size": 13.8}, "PBEsol against r²SCAN+rVV10": {"on_each_member's_sign": {"agree": 2, "disagree": 0}, "on_each_pair's_order": {"agree": 1, "disagree": 0}, "mean_difference": -0.137, "mean_absolute_difference_as_percent_of_the_mean_size": 42.0, "mean_absolute_difference_in_changes_between_members_as_percent_of_their_mean_size": 17.8}, "LDA against r²SCAN+rVV10": {"on_each_member's_sign": {"agree": 2, "disagree": 0}, "on_each_pair's_order": {"agree": 1, "disagree": 0}, "mean_difference": -0.296, "mean_absolute_difference_as_percent_of_the_mean_size": 90.8, "mean_absolute_difference_in_changes_between_members_as_percent_of_their_mean_size": 14.5}, "one-shot HSE06 against r²SCAN+rVV10": {"on_each_member's_sign": {"agree": 2, "disagree": 0}, "on_each_pair's_order": {"agree": 1, "disagree": 0}, "mean_difference": -0.036, "mean_absolute_difference_as_percent_of_the_mean_size": 29.4, "mean_absolute_difference_in_changes_between_members_as_percent_of_their_mean_size": 29.4}}}, {"quantity": "the film's energy over the compound's usual crystal, against free H2O at 0 K, in meV per cation", "methods_and_checks": ["Single points, in VASP unless another code is named, on r²SCAN+rVV10 structures that the learned potential PET-MAD searched, at 0 K with static nuclei. One-shot HSE06 is HSE06's energy and levels on r²SCAN+rVV10's orbitals, without self-consistency. r²SCAN+rVV10's adsorption energies of water, with no vibrations, against 10 heats measured on oxides' powders: 39% off on average (our mark is 25%), and 10 are too large in size; the changes between them are 59% off (mark 50%), and 26 of 33 go the right way. This missed our marks. r²SCAN+rVV10's adsorption energies of water and ammonia, with no vibrations, against 6 from thermal desorption off single faces of TiO2 and MgO: 24% off on average (our mark is 25%), and 5 are too large in size; the changes between them are 40% off (mark 50%), and 6 of 6 go the right way. This met our marks. r²SCAN+rVV10's surface energies with water, against 7 measured on powders: 62% off on average (our mark is 25%), and 0 are too large in size; the changes between them are 92% off (mark 50%), and 13 of 17 go the right way. This missed our marks. A search with twice the effort, from another seed, found a lower form, by over 0.02 J/m², in 3 of 34 films with an ending or moved ions that keep their phase. The largest gain was 0.09 J/m², or 8% of their mean surface energy. The records give the forms so found, but a film with no such start may have missed as much."], "members": [{"member": "n = 2", "note": "A film that we count as having left this phase is 0.24 J/m² lower in r²SCAN+rVV10. ZrO2's free Pbcn crystal isn't quite a minimum in r²SCAN+rVV10. Any faces with which it leaves its phase are passed over, so its faces needn't be those that it has at other thicknesses. The bare film that its change counts from is only metastable, 0.29 J/m² over one that has left the phase, in r²SCAN+rVV10.", "r²SCAN+rVV10": 248.5, "r²SCAN": 194.9, "PBEsol": 206.6, "LDA": 229.0, "one-shot HSE06": 174.8}, {"member": "n = 4", "note": "A film that we count as having left this phase is 0.17 J/m² lower in r²SCAN+rVV10. ZrO2's free Pbcn crystal isn't quite a minimum in r²SCAN+rVV10. Any faces with which it leaves its phase are passed over, so its faces needn't be those that it has at other thicknesses. The bare film that its change counts from is only metastable, 0.29 J/m² over one that has left the phase, in r²SCAN+rVV10. Some of its molecules are on no cation, and its levels depend on how those are turned, so they aren't compared.", "r²SCAN+rVV10": 52.0, "r²SCAN": 25.4, "PBEsol": 45.1, "LDA": 4.1, "one-shot HSE06": 36.1}], "agreement": {"margin": 3.0, "all methods": {"on_each_member's_sign": {"agree": 2, "disagree": 0}, "on_each_pair's_order": {"agree": 1, "disagree": 0}}, "r²SCAN against r²SCAN+rVV10": {"on_each_member's_sign": {"agree": 2, "disagree": 0}, "on_each_pair's_order": {"agree": 1, "disagree": 0}, "mean_difference": -40.1, "mean_absolute_difference_as_percent_of_the_mean_size": 26.7, "mean_absolute_difference_in_changes_between_members_as_percent_of_their_mean_size": 13.7}, "PBEsol against r²SCAN+rVV10": {"on_each_member's_sign": {"agree": 2, "disagree": 0}, "on_each_pair's_order": {"agree": 1, "disagree": 0}, "mean_difference": -24.4, "mean_absolute_difference_as_percent_of_the_mean_size": 16.2, "mean_absolute_difference_in_changes_between_members_as_percent_of_their_mean_size": 17.8}, "LDA against r²SCAN+rVV10": {"on_each_member's_sign": {"agree": 2, "disagree": 0}, "on_each_pair's_order": {"agree": 1, "disagree": 0}, "mean_difference": -33.7, "mean_absolute_difference_as_percent_of_the_mean_size": 22.4, "mean_absolute_difference_in_changes_between_members_as_percent_of_their_mean_size": 14.5}, "one-shot HSE06 against r²SCAN+rVV10": {"on_each_member's_sign": {"agree": 2, "disagree": 0}, "on_each_pair's_order": {"agree": 1, "disagree": 0}, "mean_difference": -44.8, "mean_absolute_difference_as_percent_of_the_mean_size": 29.8, "mean_absolute_difference_in_changes_between_members_as_percent_of_their_mean_size": 29.4}}}, {"quantity": "the energy of the change from the bare film, against free H2O at 0 K, in eV for each (H2O taken up)", "methods_and_checks": ["Single points, in VASP unless another code is named, on r²SCAN+rVV10 structures that the learned potential PET-MAD searched, at 0 K with static nuclei. One-shot HSE06 is HSE06's energy and levels on r²SCAN+rVV10's orbitals, without self-consistency. r²SCAN+rVV10's adsorption energies of water, with no vibrations, against 10 heats measured on oxides' powders: 39% off on average (our mark is 25%), and 10 are too large in size; the changes between them are 59% off (mark 50%), and 26 of 33 go the right way. This missed our marks. r²SCAN+rVV10's adsorption energies of water and ammonia, with no vibrations, against 6 from thermal desorption off single faces of TiO2 and MgO: 24% off on average (our mark is 25%), and 5 are too large in size; the changes between them are 40% off (mark 50%), and 6 of 6 go the right way. This met our marks. r²SCAN+rVV10's surface energies with water, against 7 measured on powders: 62% off on average (our mark is 25%), and 0 are too large in size; the changes between them are 92% off (mark 50%), and 13 of 17 go the right way. This missed our marks. A search with twice the effort, from another seed, found a lower form, by over 0.02 J/m², in 3 of 34 films with an ending or moved ions that keep their phase. The largest gain was 0.09 J/m², or 8% of their mean surface energy. The records give the forms so found, but a film with no such start may have missed as much."], "members": [{"member": "n = 2", "note": "A film that we count as having left this phase is 0.24 J/m² lower in r²SCAN+rVV10. ZrO2's free Pbcn crystal isn't quite a minimum in r²SCAN+rVV10. Any faces with which it leaves its phase are passed over, so its faces needn't be those that it has at other thicknesses. The bare film that its change counts from is only metastable, 0.29 J/m² over one that has left the phase, in r²SCAN+rVV10.", "r²SCAN+rVV10": -1.778, "r²SCAN": -1.645, "PBEsol": -1.631, "LDA": -2.032, "one-shot HSE06": -1.504}, {"member": "n = 4", "note": "A film that we count as having left this phase is 0.17 J/m² lower in r²SCAN+rVV10. ZrO2's free Pbcn crystal isn't quite a minimum in r²SCAN+rVV10. Any faces with which it leaves its phase are passed over, so its faces needn't be those that it has at other thicknesses. The bare film that its change counts from is only metastable, 0.29 J/m² over one that has left the phase, in r²SCAN+rVV10. Some of its molecules are on no cation, and its levels depend on how those are turned, so they aren't compared.", "r²SCAN+rVV10": -1.38, "r²SCAN": -1.246, "PBEsol": -1.219, "LDA": -1.579, "one-shot HSE06": -1.098}], "agreement": {"margin": 0.03, "all methods": {"on_each_member's_sign": {"agree": 2, "disagree": 0}, "on_each_pair's_order": {"agree": 1, "disagree": 0}}, "r²SCAN against r²SCAN+rVV10": {"on_each_member's_sign": {"agree": 2, "disagree": 0}, "on_each_pair's_order": {"agree": 1, "disagree": 0}, "mean_difference": 0.133, "mean_absolute_difference_as_percent_of_the_mean_size": 8.5, "mean_absolute_difference_in_changes_between_members_as_percent_of_their_mean_size": 0.3}, "PBEsol against r²SCAN+rVV10": {"on_each_member's_sign": {"agree": 2, "disagree": 0}, "on_each_pair's_order": {"agree": 1, "disagree": 0}, "mean_difference": 0.154, "mean_absolute_difference_as_percent_of_the_mean_size": 9.8, "mean_absolute_difference_in_changes_between_members_as_percent_of_their_mean_size": 3.5}, "LDA against r²SCAN+rVV10": {"on_each_member's_sign": {"agree": 2, "disagree": 0}, "on_each_pair's_order": {"agree": 1, "disagree": 0}, "mean_difference": -0.227, "mean_absolute_difference_as_percent_of_the_mean_size": 14.3, "mean_absolute_difference_in_changes_between_members_as_percent_of_their_mean_size": 13.8}, "one-shot HSE06 against r²SCAN+rVV10": {"on_each_member's_sign": {"agree": 2, "disagree": 0}, "on_each_pair's_order": {"agree": 1, "disagree": 0}, "mean_difference": 0.278, "mean_absolute_difference_as_percent_of_the_mean_size": 17.6, "mean_absolute_difference_in_changes_between_members_as_percent_of_their_mean_size": 2.0}}}, {"quantity": "the mean surface stress, in N/m", "methods_and_checks": ["Single points, in VASP unless another code is named, on r²SCAN+rVV10 structures that the learned potential PET-MAD searched, at 0 K with static nuclei. One-shot HSE06 is HSE06's energy and levels on r²SCAN+rVV10's orbitals, without self-consistency. It hasn't been checked against measurements. A search with twice the effort, from another seed, found a lower form, by over 0.02 J/m², in 3 of 34 films with an ending or moved ions that keep their phase. The largest gain was 0.09 J/m², or 8% of their mean surface energy. The records give the forms so found, but a film with no such start may have missed as much."], "members": [{"member": "n = 2", "note": "A film that we count as having left this phase is 0.24 J/m² lower in r²SCAN+rVV10. ZrO2's free Pbcn crystal isn't quite a minimum in r²SCAN+rVV10. Any faces with which it leaves its phase are passed over, so its faces needn't be those that it has at other thicknesses. The bare film that its change counts from is only metastable, 0.29 J/m² over one that has left the phase, in r²SCAN+rVV10.", "r²SCAN+rVV10": 0.63}, {"member": "n = 4", "note": "A film that we count as having left this phase is 0.17 J/m² lower in r²SCAN+rVV10. ZrO2's free Pbcn crystal isn't quite a minimum in r²SCAN+rVV10. Any faces with which it leaves its phase are passed over, so its faces needn't be those that it has at other thicknesses. The bare film that its change counts from is only metastable, 0.29 J/m² over one that has left the phase, in r²SCAN+rVV10. Some of its molecules are on no cation, and its levels depend on how those are turned, so they aren't compared.", "r²SCAN+rVV10": 0.4}]}]}